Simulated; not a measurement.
{"formula": "InAlN2", "space_group": "Pmc2_1", "property": "quasiparticle band gap", "method": {"name": "G₀W₀ from r²SCAN, without phonons or spin–orbit coupling, but for the values that name the coupling", "program": "dft", "known_error": "In our tests on 16 semiconductors with heavy atoms, none an oxide, G₀W₀ from r²SCAN missed the measured band gap by 0.2 eV on average without spin–orbit coupling, and by 0.13 with it."}, "notes": ["For the gap with spin–orbit coupling, each band edge is moved as the coupling moves it in r²SCAN.", "Excitons absorb light below this gap: by some tens of meV in a covalent semiconductor, by up to several tenths of an eV in an oxide, and by 1 to 4 eV where molecular ions or separate groups, such as NO₂⁻ or VO₄³⁻, hold them.", "The DFT code gives the quasiparticle levels, and our own scripts extrapolate them in plane waves and k-points and interpolate them onto a denser mesh of k-points."], "structure": {"cell": {"a": 3.294, "b": 5.771, "c": 5.372}, "sites": [["In", "2a", 0, 0.176, 0], ["Al", "2b", 0.5, 0.3394, 0.4984], ["N", "2a", 0, 0.1893, 0.5937], ["N", "2b", 0.5, 0.3659, 0.1484]], "relaxed_in": "r²SCAN", "starting_structure": "an ordered model of a disordered alloy, made by putting other elements into a structure from the Materials Project or the Crystallography Open Database and relaxing it with the learned potential PET-OMat"}, "values": {"band_gap_eV": 2.81, "gap_type": "direct", "valence_top_at": "Γ", "conduction_bottom_at": "Γ", "least_direct_gap_eV": 2.81, "numerical_error_eV": 0.06, "quasiparticle_weight_at_valence_top": 0.77, "quasiparticle_weight_at_conduction_bottom": 0.81, "gap_between_the_same_states_in_r²SCAN_eV": 1.78, "gap_between_the_same_states_with_bare_exchange_eV": 8.8, "band_gap_with_spin_orbit_eV": 2.81, "least_direct_gap_with_spin_orbit_eV": 2.81}, "measured": ["Measured on Al0.5In0.5N (alloy, wurtzite, P63mc): optical gap 2.56 eV (film, sputtered on sapphire, degenerate n-type 10^20-10^21 cm-3, Burstein-Moss shifted)."], "ground_state": {"method": "r²SCAN", "program": "dft", "energy_above_hull_meV_per_atom": 39, "band_gap_eV": 1.78, "magnetic_order": "none"}, "notes_on_the_results": {"notes": ["On 96 k-points, with the screening and the empty bands cut off at 100 eV, G₀W₀'s gap is an unconverged 2.54 eV. Extrapolating the mesh, from 40 and 96 points, changes that by +0.02 eV. Extrapolating the basis, by runs with harder PAW files and cutoffs of up to 400 eV on a coarser mesh, and by a remainder that is fitted to higher cutoffs in small cells, changes it by +0.25 eV. The numerical error is about ±0.06 eV, mostly from the basis.", "Spin–orbit coupling changes r²SCAN's gap by under 0.02 eV.", "The remaining notes are on the crystal's structure and ground state.", "Another structure of this formula, one from the Materials Project in space group Pna2_1, lies 26 meV per atom below the crystal."]}, "run_times": {"this_property": ["G₀W₀@r²SCAN quasiparticle energies with their ground state, 6 runs (8 atoms): from 7 s (4 k-points, 258 bands, 100 eV screening cutoff) to 2.5 min (4 k-points, 1,897 bands, 400 eV screening cutoff) on 4 vCPUs, summing to 4.8 min.", "r²SCAN single point with band energies (8 atoms, 90 k-points, bands at 35 k-points): 9 s on 4 vCPUs (Intel Xeon).", "r²SCAN+SOC single point with band energies (8 atoms, 90 k-points, with a search for the band edges over many further k-points): 6 s on 16 vCPUs (AMD EPYC).", "Together these used 21 vCPU-minutes."]}}